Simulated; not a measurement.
{"formula": "PaF5", "space_group": "I4/m", "property": "effective masses", "method": {"name": "r²SCAN+rVV10 without spin–orbit coupling or phonons, as the bare bands' conductivity masses, averaged over each edge's carriers at 300 K", "program": "The DFT code and BoltzTraP2 26.3.1"}, "notes": ["A carrier's mass is the harmonic mean over directions.", "The distance to the next band is the least at one k-point, among the states within 0.1 eV of the edge.", "Values are capped at 50 mₑ. A heavier mass is only rough, and the interpolation's noise can make it far too light.", "In reality an actinide's 5f bands are much changed by spin–orbit coupling and by correlation, which are left out, so the figures for any edge that is made of them are only a rough guide.", "Coordinates of k are in the reciprocal axes of the conventional cell.", "The remaining notes are on the crystal's structure and ground state.", "Few compounds of Pa have been made, so a missing competing phase is likelier than usual.", "Where empty 5f levels set the gap, that in r²SCAN+rVV10 can be far narrower than a hybrid functional's, and we haven't tested it against measurement.", "With spin–orbit coupling a gap in r²SCAN+rVV10 is usually too narrow, so it needn't be nearer the real one than the gap without."], "caution": "Some of these results are doubtful; see the notes after them.", "values": {"electron_mass_mₑ": "over 50", "electron_masses_by_direction_mₑ": {"in the ab plane": "over 50", "along c": "over 50"}, "electron_density_of_states_mass_mₑ": "over 50", "conduction_bottom_at": "near k = (0.96, 0, 0.23)", "distance_to_the_next_conduction_band_eV": 0.33, "hole_mass_mₑ": 5.3, "hole_masses_by_direction_mₑ": {"in the ab plane": 5.4, "along c": 5.0}, "hole_density_of_states_mass_mₑ": 8.2, "effective_density_of_valence_states_at_300_K_per_cm3": 5.8e+20, "valence_top_at": "zone-boundary point k = (0.5, 0.5, 0)", "distance_to_the_next_valence_band_eV": 0.0}, "structure": {"cell": {"a": 6.327, "c": 4.507}, "sites": [["Pa", "2a", 0, 0, 0], ["F", "2b", 0, 0, 0.5], ["F", "8h", 0.1189, 0.3008, 0]], "relaxed_in": "r²SCAN+rVV10", "starting_structure": "a calculated one, made by putting other elements into a structure from the Materials Project or the Crystallography Open Database and relaxing it with the learned potential PET-OMat"}, "ground_state": {"method": "r²SCAN+rVV10", "program": "dft", "energy_above_hull_meV_per_atom": 63, "magnetic_order": "none"}, "notes_on_the_results": {"notes": ["Electrons, whose edge lies at a point near k = (0.96, 0, 0.23): 350 mₑ in the ab plane and 160 along c, with a harmonic mean of 250. Their density-of-states mass, with all bands and valleys, is 61 mₑ. At the edge's own wavevector, the next band lies 0.46 eV higher. Among the states within 0.1 eV of the edge, that vertical distance falls to about 0.33 eV.", "HSE06 puts the conduction bottom at zone-boundary point k = (1, 0, 0), so the electrons' masses may differ from these.", "The remaining notes are on the crystal's structure and ground state.", "The crystal lies 63 meV per atom above another structure of this formula, one from our own calculations in space group I-42d."], "on_the_method": {"known_error": "We have no test on bands as narrow as its electrons' and holes', whose masses depend strongly on the functional, and whose real carriers often hop as small polarons."}}, "run_times": {"this_property": ["r²SCAN+rVV10 single point with band energies, 3 runs (6 atoms, 96 k-points): from 5 s (bands at 94 k-points) to 9 s (bands at 279 k-points) on 4 vCPUs (AMD EPYC), summing to 19 s.", "r²SCAN+rVV10 single point with band energies, 2 runs (6 atoms, 96 k-points, bands at 320 k-points): 5 to 6 s each on 16 vCPUs (AMD EPYC).", "BoltzTraP2, band interpolation and Boltzmann transport (6 atoms, 6 bands, 337 irreducible k-points): 7 s on 4 vCPUs (AMD EPYC).", "Together these used 4.7 vCPU-minutes."]}}